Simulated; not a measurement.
{"formula": "C14H7N3O6", "space_group": "P2/c", "property": "electric field gradients and quadrupole couplings", "method": {"name": "r²SCAN+rVV10", "program": "dft", "known_error": "In our tests on 74 crystals, 83 quadrupole couplings of various elements lay typically 10% from the measured ones, and within 25% four times in five, though small ones can be far off."}, "notes": ["The gradients are for atoms at rest. Vzz is the tensor's principal value of largest size. A coupling is the size of eQVzz/h, for the isotope's tabulated quadrupole moment Q (Stone, IAEA, INDC(NDS)-0833, 2021). A site's number counts its element's sites in the structure's order.", "Our tests had no ²H, and no ¹⁴N in a molecule. Where water or a CH₃, NH₃ or NH₄ group turns, a measured coupling is an average, and can be far smaller.", "The remaining notes are on the crystal's structure and ground state.", "In a crystal of molecules, the gap in r²SCAN+rVV10 was typically 35 to 45% narrower than by G₀W₀ in our tests."], "caution": "Some of these results are doubtful; see the notes after them.", "values": {"sites": {"C1": {"Vzz_1e21_V_per_m2": -2.53, "asymmetry": 0.13}, "C2": {"Vzz_1e21_V_per_m2": 3.37, "asymmetry": 0.25}, "C3": {"Vzz_1e21_V_per_m2": 3.24, "asymmetry": 0.02}, "C4": {"Vzz_1e21_V_per_m2": 2.34, "asymmetry": 0.65}, "C5": {"Vzz_1e21_V_per_m2": 3.45, "asymmetry": 0.82}, "C6": {"Vzz_1e21_V_per_m2": 3.31, "asymmetry": 0.07}, "C7": {"Vzz_1e21_V_per_m2": -2.84, "asymmetry": 0.67}, "C8": {"Vzz_1e21_V_per_m2": 3.79, "asymmetry": 0.26}, "H1": {"Vzz_1e21_V_per_m2": 2.94, "asymmetry": 0.02, "isotope": "2H", "quadrupole_coupling_size_MHz": 0.203, "highest_NQR_line_MHz": 0.153}, "H2": {"Vzz_1e21_V_per_m2": 2.84, "asymmetry": 0.07, "isotope": "2H", "quadrupole_coupling_size_MHz": 0.196, "highest_NQR_line_MHz": 0.151}, "H3": {"Vzz_1e21_V_per_m2": 2.83, "asymmetry": 0.05, "isotope": "2H", "quadrupole_coupling_size_MHz": 0.195, "highest_NQR_line_MHz": 0.149}, "H4": {"Vzz_1e21_V_per_m2": 2.75, "asymmetry": 0.03, "isotope": "2H", "quadrupole_coupling_size_MHz": 0.19, "highest_NQR_line_MHz": 0.144}, "O1": {"Vzz_1e21_V_per_m2": -15.0, "asymmetry": 0.01, "isotope": "17O", "quadrupole_coupling_size_MHz": 9.31, "highest_NQR_line_MHz": 2.79}, "O2": {"Vzz_1e21_V_per_m2": -22.2, "asymmetry": 0.64, "isotope": "17O", "quadrupole_coupling_size_MHz": 13.7, "highest_NQR_line_MHz": 3.85}, "O3": {"Vzz_1e21_V_per_m2": -22.3, "asymmetry": 0.65, "isotope": "17O", "quadrupole_coupling_size_MHz": 13.8, "highest_NQR_line_MHz": 3.87}, "N1": {"Vzz_1e21_V_per_m2": -8.1, "asymmetry": 0.25, "Vzz_axis": "at 90° to its shortest bond (to C)", "isotope": "14N", "quadrupole_coupling_size_MHz": 4.0, "highest_NQR_line_MHz": 3.26}, "N2": {"Vzz_1e21_V_per_m2": -2.2, "asymmetry": 0.04, "Vzz_axis": "at 62° to its shortest bond (to O)", "isotope": "14N", "quadrupole_coupling_size_MHz": 1.09, "highest_NQR_line_MHz": 0.825}}}, "structure": {"cell": {"a": 5.013, "b": 12.492, "c": 10.428, "beta": 106.83}, "sites": [["C", "2e", 0, 0.0124, 0.25], ["C", "2e", 0, 0.7894, 0.25], ["C", "4g", 0.0823, 0.49, 0.2063], ["C", "4g", 0.0844, 0.3003, 0.2074], ["C", "4g", 0.1458, 0.1882, 0.181], ["C", "4g", 0.1692, 0.3944, 0.1617], ["C", "4g", 0.2281, 0.1529, 0.8238], ["C", "4g", 0.2354, 0.042, 0.8246], ["H", "2e", 0, 0.7031, 0.25], ["H", "4g", 0.1475, 0.435, 0.6724], ["H", "4g", 0.2989, 0.3939, 0.0946], ["H", "4g", 0.4183, -0.0016, 0.8811], ["O", "4g", 0.29, 0.1528, 0.1159], ["O", "4g", 0.3193, 0.1596, 0.5406], ["O", "4g", 0.4608, 0.3097, 0.9044], ["N", "2e", 0, 0.1254, 0.25], ["N", "4g", 0.4742, 0.2118, 0.9024]], "relaxed_in": "r²SCAN+rVV10", "starting_structure": "a measured one from the Crystallography Open Database"}, "ground_state": {"method": "r²SCAN+rVV10", "program": "dft", "energy_above_hull_meV_per_atom": 435, "magnetic_order": "none"}, "notes_on_the_results": {"notes": ["By Löwdin's projections, N1's p orbital along the axis of Vzz holds 1.57 electrons, and the two across it 1.19 each on average; N2's p orbital along the axis of Vzz holds 1.13 electrons, and the two across it 1.06 each on average. These counts move charge from anions to cations, so they compare only between sites with like neighbours, and to about 0.03 electron. In our tests such counts followed large changes of a gradient, but not always those of about 10%.", "Where the asymmetry is near 1, Vzz's sign and axis say little."]}, "run_times": {"this_property": ["r²SCAN+rVV10 single point with electric field gradients (60 atoms, 81 k-points): 41 s on 16 vCPUs (Intel Xeon).", "r²SCAN+rVV10 single point (60 atoms, 81 k-points): 42 s on 16 vCPUs (Intel Xeon).", "Together these used 22 vCPU-minutes."]}}